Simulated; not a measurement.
{"formula": "HfNi4Al3", "space_group": "P4/mmm", "property": "optical response and colour of a metal", "method": {"name": "r²SCAN", "program": "dft", "known_error": "In our tests on 21 metals, its reflectance near 633 nm missed the measured one by 4 percentage points in the median, but by 19 to 28 in copper, TiN and AuAl₂, and in an earlier test by 38 in VN."}, "notes": ["The spectrum is that of independent particles, without local fields or spin–orbit coupling. The free electrons' damping isn't calculated, but taken as 0.1 eV. The transitions between bands are smeared by 0.1 eV, and their lifetimes, which would smooth peaks and dips, are left out.", "A reflectance is a flat surface's at normal incidence, and the colour is that of its mirror reflection in daylight. They and ε are means over polarisations. The film is free-standing and has that mean ε, and the sunlight is AM1.5G. The sphere is far smaller than the wavelength, and a value for a range is a mean over photon energy.", "The lowest plasmon is taken as the first energy at which ε₁ rises through zero with an ε₂ under 2, or under 5 if that zero is sharp. The strongest peak of energy loss can lie far higher. Over 8 eV ε₁ often grazes zero, so the plasmon can be many eV wide, and another zero could have counted. Its energy hasn't been tested against measurement."], "values": {"unscreened_plasma_energy_of_free_electrons_eV": 5.15, "polarisation_of_plasmon_and_onset": "none, as they are those of the mean ε", "lowest_plasmon_eV": 17.37, "interband_onset_eV": null, "reflectance_percent": {"450 nm": 46, "550 nm": 44, "633 nm": 43, "650 nm": 43}, "permittivity_at_633_nm": {"ε1": 2.5, "ε2": 11}, "interband_ε2": {"0.5 eV": 40, "0.75 eV": 28, "1 eV": 25, "1.25 eV": 26, "1.5 eV": 14, "2 eV": 11, "3 eV": 13, "5 eV": 10}, "colour_CIELAB": {"L*": 72, "a*": 0, "b*": -2, "C*": 2}, "sunlight_absorbed_by_an_opaque_piece_percent": 44, "daylight_through_a_10_nm_film_percent": 33, "width_of_hyperbolic_range_eV": 0.0, "absorption_of_a_small_sphere_in_water_um2_per_um3": {"400 to 700 nm": 16, "700 to 1350 nm": 7.8}, "mean_interband_ε2_from_800_to_2500_nm": 26}, "structure": {"cell": {"a": 4.16, "c": 5.945}, "sites": [["Hf", "1a", 0, 0, 0], ["Ni", "4i", 0, 0.5, 0.2641], ["Al", "1b", 0, 0, 0.5], ["Al", "1c", 0.5, 0.5, 0], ["Al", "1d", 0.5, 0.5, 0.5]], "relaxed_in": "r²SCAN", "starting_structure": "a calculated one from the Alexandria database"}, "ground_state": {"method": "r²SCAN", "program": "dft", "energy_above_hull_meV_per_atom": 61, "magnetic_order": "none"}, "notes_on_the_results": {"notes": ["The free electrons' plasma energy is 5.15 eV (5.1 across c and 5.2 along c). The mean ε₁ first rises through zero at 1.83 eV, but with an ε₂ of 11 that is too damped to count as a plasmon. The lowest zero that is sharp, or has little loss, is the plasmon at 17.37 eV.", "Up to 8 eV, the mean ε₂ of the transitions between bands has a local peak of 15 at 2.6 eV. It is already over 1 at 0.3 eV, the lowest energy that is looked at, so no onset is given. A clear window, in which it stays under 1 just above the plasmon, is looked for only where the plasmon lies under 5 eV.", "At 633 nm, by axis, ε is 5.4 + 11i across c and −3.3 + 12i along c. Depending on the polarisation, it reflects 39% across c and 52% along c, a contrast of 13 points.", "The absorption of a small sphere of it in water has no strong, clear peak between 0.5 and 5 eV, but rises to 46 μm² per μm³ by 5 eV. The sphere's plasmon needs ε₁ near −3.5 and a small ε₂.", "From 1.72 eV to 2.27 eV, ε₁ is negative for one polarisation and positive for another, and that is the widest of several such stretches. But to count as hyperbolic it has to be larger in size than ε₂ in both, and no such range is 0.05 eV wide. Within that stretch it comes nearest at 1.88 eV, where ε is 4.1 + 10i across c and −4.7 + 12i along c."]}, "run_times": {"this_property": ["r²SCAN single point with independent-particle optics (8 atoms, 576 k-points, 113 bands, k·p interpolation between the k-points): 1.8 min on 4 vCPUs (Intel Xeon)."]}}